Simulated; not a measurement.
{"series": "Ions by the loss of X from Sb(NEtMe)X2, in the gas", "what_changes": "the ligand X", "about": "These values are gathered from the members' own records, and the series may have further members that aren't given here. A pair of members is compared in the methods that have both. The methods disagree on it if two put it in opposite orders, each by more than any stated margin, and it's otherwise too close to tell if one is within that margin. Signs are counted likewise. A percentage is null where the mean size is within the margin. Agreement between methods doesn't show that they're right.", "quantities": [{"quantity": "the threshold at 0 K of dissociative attachment, with the electron on what is lost, in eV", "methods_and_checks": ["A threshold is the least energy that an electron has to bring for the parts at rest, with no barrier or resonance calculated, and a negative one means that the step gives out energy. Single points in PySCF, in a triple-zeta basis with diffuse functions (quadruple zeta for CCSD(T)), on ωB97X-D3(BJ) structures, with a shared spin–orbit shift and, unless the value is vertical, zero-point energy. A member may never have been made. Each ion has the lowest form that any start reached. Other isomers weren't searched for, and may lie lower. Thresholds of attachment aren't checked against measurements."], "members": [{"member": "e⁻ + SbH2(NEtMe) → SbH(NEtMe) + H⁻ (X = H)", "ωB97M-V": 1.87, "PBE0-D3(BJ)": 1.95, "r²SCAN-D4": 1.85, "B2GP-PLYP-D3(BJ)": 2.04, "CCSD(T)": 1.92}, {"member": "e⁻ + SbMe2(NEtMe) → SbMe(NEtMe) + CH3⁻ (X = Me)", "ωB97M-V": 2.4, "PBE0-D3(BJ)": 2.45, "r²SCAN-D4": 2.32, "B2GP-PLYP-D3(BJ)": 2.42, "CCSD(T)": 2.39}, {"member": "e⁻ + SbCl2(NEtMe) → SbCl(NEtMe) + Cl⁻ (X = Cl)", "ωB97M-V": -0.09, "PBE0-D3(BJ)": -0.03, "r²SCAN-D4": -0.06, "B2GP-PLYP-D3(BJ)": -0.04, "CCSD(T)": -0.02}], "agreement": {"margin": 0.05, "all methods": {"on_each_member's_sign": {"agree": 2, "disagree": 0, "too_close_to_tell": 1}, "on_each_pair's_order": {"agree": 3, "disagree": 0}}, "PBE0-D3(BJ) against ωB97M-V": {"on_each_member's_sign": {"agree": 2, "disagree": 0, "too_close_to_tell": 1}, "on_each_pair's_order": {"agree": 3, "disagree": 0}, "mean_difference": 0.0633, "mean_absolute_difference_as_percent_of_the_mean_size": 4.4, "mean_absolute_difference_in_changes_between_members_as_percent_of_their_mean_size": 1.2}, "r²SCAN-D4 against ωB97M-V": {"on_each_member's_sign": {"agree": 3, "disagree": 0}, "on_each_pair's_order": {"agree": 3, "disagree": 0}, "mean_difference": -0.0233, "mean_absolute_difference_as_percent_of_the_mean_size": 3.0, "mean_absolute_difference_in_changes_between_members_as_percent_of_their_mean_size": 4.4}, "B2GP-PLYP-D3(BJ) against ωB97M-V": {"on_each_member's_sign": {"agree": 2, "disagree": 0, "too_close_to_tell": 1}, "on_each_pair's_order": {"agree": 3, "disagree": 0}, "mean_difference": 0.08, "mean_absolute_difference_as_percent_of_the_mean_size": 5.5, "mean_absolute_difference_in_changes_between_members_as_percent_of_their_mean_size": 6.0}, "CCSD(T) against ωB97M-V": {"on_each_member's_sign": {"agree": 2, "disagree": 0, "too_close_to_tell": 1}, "on_each_pair's_order": {"agree": 3, "disagree": 0}, "mean_difference": 0.0367, "mean_absolute_difference_as_percent_of_the_mean_size": 3.0, "mean_absolute_difference_in_changes_between_members_as_percent_of_their_mean_size": 3.2}}}, {"quantity": "the threshold at 0 K of dissociative ionisation, in eV", "methods_and_checks": ["A threshold is the least energy that an electron has to bring for the parts at rest, with no barrier or resonance calculated, and a negative one means that the step gives out energy. Single points in PySCF, in a triple-zeta basis with diffuse functions (quadruple zeta for CCSD(T)), on ωB97X-D3(BJ) structures, with a shared spin–orbit shift and, unless the value is vertical, zero-point energy. A member may never have been made. Each ion has the lowest form that any start reached. Other isomers weren't searched for, and may lie lower. The check that follows covers only the members that are marked as within it. On 16 measured thresholds of dissociative ionisation (of halomethanes, three hydrides and three carbonyls), ωB97M-V is off by a mean of 0.25 eV (2.1%), which passes the limit of 3% that was set beforehand, as do its trends."], "members": [{"member": "e⁻ + SbH2(NEtMe) → SbH(NEtMe)⁺ + H + 2 e⁻ (X = H)", "ωB97M-V": 9.31, "PBE0-D3(BJ)": 9.18, "r²SCAN-D4": 9.17, "B2GP-PLYP-D3(BJ)": 9.07, "CCSD(T)": 9.2}, {"member": "e⁻ + SbMe2(NEtMe) → SbMe(NEtMe)⁺ + CH3 + 2 e⁻ (X = Me)", "ωB97M-V": 8.79, "PBE0-D3(BJ)": 8.67, "r²SCAN-D4": 8.47, "B2GP-PLYP-D3(BJ)": 8.58, "CCSD(T)": 8.68}, {"member": "e⁻ + SbCl2(NEtMe) → SbCl(NEtMe)⁺ + Cl + 2 e⁻ (X = Cl)", "ωB97M-V": 10.25, "PBE0-D3(BJ)": 10.17, "r²SCAN-D4": 10.14, "B2GP-PLYP-D3(BJ)": 10.07, "CCSD(T)": 10.13}], "agreement": {"margin": 0.05, "all methods": {"on_each_member's_sign": {"agree": 3, "disagree": 0}, "on_each_pair's_order": {"agree": 3, "disagree": 0}}, "PBE0-D3(BJ) against ωB97M-V": {"on_each_member's_sign": {"agree": 3, "disagree": 0}, "on_each_pair's_order": {"agree": 3, "disagree": 0}, "mean_difference": -0.11, "mean_absolute_difference_as_percent_of_the_mean_size": 1.2, "mean_absolute_difference_in_changes_between_members_as_percent_of_their_mean_size": 3.4}, "r²SCAN-D4 against ωB97M-V": {"on_each_member's_sign": {"agree": 3, "disagree": 0}, "on_each_pair's_order": {"agree": 3, "disagree": 0}, "mean_difference": -0.19, "mean_absolute_difference_as_percent_of_the_mean_size": 2.0, "mean_absolute_difference_in_changes_between_members_as_percent_of_their_mean_size": 14.4}, "B2GP-PLYP-D3(BJ) against ωB97M-V": {"on_each_member's_sign": {"agree": 3, "disagree": 0}, "on_each_pair's_order": {"agree": 3, "disagree": 0}, "mean_difference": -0.21, "mean_absolute_difference_as_percent_of_the_mean_size": 2.2, "mean_absolute_difference_in_changes_between_members_as_percent_of_their_mean_size": 4.1}, "CCSD(T) against ωB97M-V": {"on_each_member's_sign": {"agree": 3, "disagree": 0}, "on_each_pair's_order": {"agree": 3, "disagree": 0}, "mean_difference": -0.113, "mean_absolute_difference_as_percent_of_the_mean_size": 1.2, "mean_absolute_difference_in_changes_between_members_as_percent_of_their_mean_size": 0.7}}}, {"quantity": "the threshold at 0 K of dissociative attachment, with the electron on what remains, in eV", "methods_and_checks": ["A threshold is the least energy that an electron has to bring for the parts at rest, with no barrier or resonance calculated, and a negative one means that the step gives out energy. Single points in PySCF, in a triple-zeta basis with diffuse functions (quadruple zeta for CCSD(T)), on ωB97X-D3(BJ) structures, with a shared spin–orbit shift and, unless the value is vertical, zero-point energy. A member may never have been made. Each ion has the lowest form that any start reached. Other isomers weren't searched for, and may lie lower. Thresholds of attachment aren't checked against measurements."], "members": [{"member": "e⁻ + SbH2(NEtMe) → SbH(NEtMe)⁻ + H (X = H)", "ωB97M-V": 1.47, "PBE0-D3(BJ)": 1.44, "r²SCAN-D4": 1.47, "B2GP-PLYP-D3(BJ)": 1.47, "CCSD(T)": 1.45}, {"member": "e⁻ + SbMe2(NEtMe) → SbMe(NEtMe)⁻ + CH3 (X = Me)", "ωB97M-V": 1.52, "PBE0-D3(BJ)": 1.53, "r²SCAN-D4": 1.37, "B2GP-PLYP-D3(BJ)": 1.51, "CCSD(T)": 1.46}, {"member": "e⁻ + SbCl2(NEtMe) → SbCl(NEtMe)⁻ + Cl (X = Cl)", "ωB97M-V": 1.92, "PBE0-D3(BJ)": 2.02, "r²SCAN-D4": 2.08, "B2GP-PLYP-D3(BJ)": 1.97, "CCSD(T)": 1.91}], "agreement": {"margin": 0.05, "all methods": {"on_each_member's_sign": {"agree": 3, "disagree": 0}, "on_each_pair's_order": {"agree": 2, "disagree": 1}}, "PBE0-D3(BJ) against ωB97M-V": {"on_each_member's_sign": {"agree": 3, "disagree": 0}, "on_each_pair's_order": {"agree": 2, "disagree": 0, "too_close_to_tell": 1}, "mean_difference": 0.0267, "mean_absolute_difference_as_percent_of_the_mean_size": 2.9, "mean_absolute_difference_in_changes_between_members_as_percent_of_their_mean_size": 28.9}, "r²SCAN-D4 against ωB97M-V": {"on_each_member's_sign": {"agree": 3, "disagree": 0}, "on_each_pair's_order": {"agree": 2, "disagree": 0, "too_close_to_tell": 1}, "mean_difference": 0.00333, "mean_absolute_difference_as_percent_of_the_mean_size": 6.3, "mean_absolute_difference_in_changes_between_members_as_percent_of_their_mean_size": 68.9}, "B2GP-PLYP-D3(BJ) against ωB97M-V": {"on_each_member's_sign": {"agree": 3, "disagree": 0}, "on_each_pair's_order": {"agree": 2, "disagree": 0, "too_close_to_tell": 1}, "mean_difference": 0.0133, "mean_absolute_difference_as_percent_of_the_mean_size": 1.2, "mean_absolute_difference_in_changes_between_members_as_percent_of_their_mean_size": 13.3}, "CCSD(T) against ωB97M-V": {"on_each_member's_sign": {"agree": 3, "disagree": 0}, "on_each_pair's_order": {"agree": 2, "disagree": 0, "too_close_to_tell": 1}, "mean_difference": -0.03, "mean_absolute_difference_as_percent_of_the_mean_size": 1.8, "mean_absolute_difference_in_changes_between_members_as_percent_of_their_mean_size": 11.1}}}]}